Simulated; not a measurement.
{"formula": "Li2SnSe3", "space_group": "Cc", "property": "electronic permittivity and Born charges", "method": {"name": "HSE06 perturbation theory, with the ions held, on the structure from r²SCAN+rVV10", "program": "dft", "known_error": "In our tests of HSE06 on 19 crystals without moments, the electronic permittivity was typically 2% from the measured one, and at worst 35% too low."}, "notes": ["The indices and the reflectance, at normal incidence, hold well below the gap and above the vibrations, and the polarisability is by Clausius and Mossotti's relation. A single permittivity is a mean over directions, and the single index and the reflectance follow from the mean electronic permittivity. The principal indices are listed lowest first, and the birefringence is their spread.", "Tensors have x along a and y in the plane of a and b, and a Born tensor is that of the atom at its site's listed position, with a row for each direction of the field. An element's sites are numbered in the structure's order.", "The structure's stability wasn't tested in HSE06.", "The values leave out spin–orbit coupling.", "The remaining notes are on the crystal's structure and ground state.", "The gap in r²SCAN+rVV10 is typically 20 to 30% too narrow, by our tests."], "caution": "Some of these results are doubtful; see the notes after them.", "structure": {"cell": {"a": 12.522, "b": 7.21, "c": 7.826, "beta": 120.98}, "sites": [["Li", "4a", 0, 0.0658, 0], ["Li", "4a", 0.1739, 0.4123, 0.5264], ["Sn", "4a", 0.3172, 0.0852, -0.0068], ["Se", "4a", 0.1235, 0.0972, 0.3746], ["Se", "4a", 0.2921, 0.4174, 0.897], ["Se", "4a", 0.4575, 0.0797, 0.3828]], "relaxed_in": "r²SCAN+rVV10", "starting_structure": "a measured one from the Crystallography Open Database"}, "values": {"electronic_permittivity": 5.04, "refractive_index": 2.24, "principal_refractive_indices": [2.19, 2.239, 2.301], "birefringence": 0.112, "reflectance_below_the_gap": 0.147, "electronic_polarisability_Å3_per_formula_unit": 20.7, "electronic_permittivity_tensor": [[4.88, 0, -0.19], [0, 5.01, 0], [-0.19, 0, 5.21]], "born_charges_e": [{"site": "Li1", "mean": 1.06, "tensor": [[1.11, -0.2, 0.18], [0.25, 1.02, -0.11], [0.02, -0.14, 1.04]]}, {"site": "Li2", "mean": 1.02, "tensor": [[1.01, -0.24, -0.01], [0.26, 1.03, -0.23], [0.18, -0.06, 1.03]]}, {"site": "Sn", "mean": 2.84, "tensor": [[2.6, -0.12, -0.59], [-0.03, 2.68, -0.23], [-0.52, 0.35, 3.23]]}, {"site": "Se1", "mean": -1.56, "tensor": [[-1.61, 0.18, -0.09], [0.13, -1.51, 0.08], [-0.08, 0.14, -1.56]]}, {"site": "Se2", "mean": -1.62, "tensor": [[-1.5, -0.03, 0.04], [-0.01, -1.87, 0.18], [-0.03, 0.09, -1.51]]}, {"site": "Se3", "mean": -1.74, "tensor": [[-1.62, -0.26, 0.46], [-0.23, -1.36, 0.29], [0.44, 0.26, -2.24]]}]}, "ground_state": {"method": "r²SCAN+rVV10", "program": "dft", "energy_above_hull_meV_per_atom": 0, "magnetic_order": "none"}, "notes_on_the_results": {"notes": ["Those differ slightly, which adds to the error of any difference between the runs, and can by itself fail a check.", "The field's k-mesh was a little too coarse. So HSE06's response is corrected by two thirds of the change that r²SCAN shows from that mesh to a converged one, since HSE06's electronic permittivity changed by about that share in our tests. Uncorrected, the mean electronic permittivity is 4.87."]}, "run_times": {"this_property": ["HSE06 single point (12 atoms, 16 k-points): 17 s on 16 vCPUs (AMD EPYC).", "HSE06 DFPT permittivity and Born charges with their ground state (12 atoms, 16 k-points): 15 min on 16 vCPUs (AMD EPYC).", "r²SCAN DFPT permittivity and Born charges with their ground state (12 atoms, 16 k-points): 62 s on 16 vCPUs (AMD EPYC).", "r²SCAN DFPT permittivity and Born charges with their ground state (12 atoms, 48 k-points, further k-points of its own for the field's response): 75 s on 16 vCPUs (AMD EPYC).", "Together these used 4.7 vCPU-hours."]}}